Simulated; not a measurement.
{"formula": "NpFe", "space_group": "Fd-3m", "property": "relaxed structure and formation energy", "method": {"name": "r²SCAN", "program": "dft", "known_error": "On compounds of Pa to Cm in our tests, with or without rVV10, it missed over 50 measured formation enthalpies by 0.07 to 0.08 eV per atom and 147 volumes by 2.2% on average."}, "notes": ["A learned potential took the relaxation's first steps, and DFT finished it. No distortion of lower symmetry was looked for, except any that an order of spins or orbitals brings, so the crystal may be unstable against one.", "The values with spin–orbit coupling rest on a further run, with no atom moved and the spins started along c. All the others leave it out. With Pa to Cm we haven't tested the coupling's effect on the formation energy against measurement, and it can differ much between functionals and between programs.", "The hull is built from a list of measured and predicted phases of these elements, in the same method. Most of those were relaxed by a learned potential and then loosely by DFT, which in a few left the potential's cell as it was.", "In our tests the cohesive energies of 22 transition metals missed by 0.4 eV per atom on average, and a compound carries its elements' errors in proportion.", "In our tests the cohesive energies of Th to Cm missed by up to 1 eV per atom.", "The states at the Fermi level are averaged over about 0.1 eV.", "Our list of phases has no other structure of this formula, so none was compared.", "r²SCAN puts the magnetic metals Cr, Fe and Co too low in energy beside many of their compounds, so one that has been made can seem unstable, most of all where that element is among its competing phases. In our tests, the formation energies of CoSb, Co₂P, Zr₂Co, HfCo₂, FeGe, FeSi and Cr₃Si lay about 0.1 to 0.2 eV per atom above measured ones, but those of Pt's alloys with Cr or Fe (CrPt₃, FePt, FePt₃ and Fe₃Pt) lay about as far below.", "A partly filled 5f shell has several states in r²SCAN, and a calculation can end in one that is up to 0.1 eV per atom above the lowest, with another gap and another ranking of the magnetic orders. In our tests, r²SCAN's volumes for metals with moments on uranium, plutonium or americium ran from 6% too small to 15% too large.", "The moments on neptunium are the spins alone, without the orbital moment, which opposes the spin and is usually as large or larger. The real moments on neptunium, and their order, may be quite different, and in many such metals they vanish.", "Neptunium has no stable isotope, so this crystal is radioactive.", "DFT can miss strong correlation in the 5f bands of neptunium, so the real states at the Fermi level may be quite different.", "r²SCAN can give a metal moments that are too large, or that the real one lacks, and can choose the wrong order."], "values": {"formation_energy_eV_per_atom": 0.029, "energy_above_hull_meV_per_atom": 29, "cohesive_energy_eV_per_atom": 4.48, "band_gap_eV": 0.0, "states_at_fermi_level_per_eV_per_atom": 0.77, "unenhanced_sommerfeld_coefficient_mJ_per_K2_per_mol_of_atoms": 1.82, "density_g_per_cm3": 15.51, "volume_Å3_per_atom": 15.68, "magnetic_order": "ferrimagnetic", "kind_of_order_is_decided_in_this_method": true, "net_moment_μB_per_formula_unit": 1.04, "formation_energy_with_spin_orbit_eV_per_atom": 0.027, "band_gap_with_spin_orbit_eV": 0.0, "states_at_fermi_level_with_spin_orbit_per_eV_per_atom": 0.85, "dimensions_of_bonding": 3, "is_polar": false, "nearest_neighbours_Å": {"Np–Fe": 2.73, "Np–Np": 2.73}, "neighbours": {"Np": "4 Np at 2.73 Å and 10 Fe (4 at 2.73 and 6 at 3.15 Å)", "Fe": "10 Np (4 at 2.73 and 6 at 3.15 Å) and 4 Fe at 2.73 Å"}, "lowest_mixture_of_other_formulas": [{"formula": "Fe", "share_of_atoms": 0.5}, {"formula": "Np", "share_of_atoms": 0.5}], "energy_above_that_mixture_meV_per_atom": 29}, "structure": {"origin_choice": 2, "cell": {"a": 6.307}, "sites": [["Np", "8a", 0.125, 0.125, 0.125], ["Fe", "8b", 0.375, 0.375, 0.375]], "relaxed_in": "r²SCAN", "before_relaxation": {"source": "a calculated one from the Alexandria database", "left_out_as_compressed": true, "compared_with": "the relaxed cell, which is over 3% larger"}}, "notes_on_the_results": {"notes": ["The formation energy is relative to α-Np and ferromagnetic bcc Fe.", "The relaxed crystal is itself among the listed phases, one from Alexandria."]}, "run_times": {"relaxation_and_ground_state": ["The learned potential PET-OMat, first guess at the structure, which DFT may not use (4 atoms): 6 s on 4 vCPUs (Intel Xeon).", "r²SCAN single point, 17 runs: from 7 s (4 atoms, 8×8×8 k-mesh, light settings) to 54 s (8 atoms, 256 k-points, spin-polarised, light settings) on 4 vCPUs (Intel Xeon), summing to 7.5 min.", "r²SCAN single point, 3 runs (8 atoms, spin-polarised): from 19 s to 1.8 min (both of those: 256 k-points, light settings) on 16 vCPUs (Intel Xeon), summing to 2.6 min.", "r²SCAN relaxation, 2 runs (4 atoms, 9×9×9 k-mesh): 28 s (7 steps) and 58 s (spin-polarised, 5 steps) on 4 vCPUs (Intel Xeon).", "r²SCAN relaxation, 4 runs (spin-polarised): from 55 s (4 atoms, 15×15×15 k-mesh, 4 steps) to 1.9 min (8 atoms, 294 k-points, 12 steps) on 16 vCPUs (Intel Xeon), summing to 5.5 min.", "r²SCAN single point with band energies, 3 runs (4 atoms, 15×15×15 k-mesh, spin-polarised): from 53 s (bands at 6 k-points) to 1.9 min (bands at 132 k-points) on 4 vCPUs (Intel Xeon), summing to 4.1 min.", "r²SCAN single point with density of states (4 atoms, 13×13×13 k-mesh, spin-polarised): 38 s on 4 vCPUs (Intel Xeon).", "r²SCAN+SOC single point with density of states (4 atoms, 13×13×13 k-mesh): 3.2 min on 16 vCPUs (Intel Xeon).", "Together these used 3.9 vCPU-hours."]}}